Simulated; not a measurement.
{"formula": "AsTeS2", "space_group": "P1", "property": "Pockels effect", "method": {"name": "r²SCAN perturbation theory for χ⁽²⁾, the Raman tensors and the Born charges, and r²SCAN+rVV10 finite displacements for the vibrations at Γ, in a clamped cell at 0 K and at low optical frequency", "program": "The DFT code, with our own scripts for combining those by Veithen, Gonze and Ghosez's formula", "known_error": "In our tests on three crystals whose gaps in r²SCAN are under 1.5 eV, CdSe's r was 0.9 times the measured one, GaAs's 1.4 times, and CuCl's had the wrong sign."}, "notes": ["r is in Voigt's notation, with x along a and y in the plane of a and b. Symmetry gives the entries that aren't listed, and all change sign in the inverted crystal.", "Each largest value is over all polarisations of the light and directions of the field. The field's sense, which isn't given, is the one that makes r positive, and its parts' signs follow that.", "A field E changes the refractive index n by −n³rE/2.", "The electrons' and the ions' parts are given for the six largest entries only.", "The values leave out spin–orbit coupling.", "The remaining notes are on the crystal's structure and ground state.", "Without spin–orbit coupling, a narrow gap in r²SCAN+rVV10 of a compound of Sb, Te, Hg or Tl can be too wide as well as too narrow."], "caution": "The crystal's structure or ground state is in some doubt; see the notes after the results.", "structure": {"cell": {"a": 4.69, "b": 5.939, "c": 8.719, "alpha": 89.66, "beta": 103.19, "gamma": 80.17}, "sites": [["As", "1a", 0, 0, 0], ["As", "1a", 0.5466, 0.5729, 0.9032], ["Te", "1a", 0.1505, 0.0388, 0.4336], ["Te", "1a", 0.3268, 0.5675, 0.4662], ["S", "1a", 0.1591, 0.5255, 0.7042], ["S", "1a", 0.2487, 0.6364, 0.0786], ["S", "1a", 0.58, 0.9339, 0.8266], ["S", "1a", 0.7599, 0.0536, 0.1997]], "relaxed_in": "r²SCAN+rVV10", "starting_structure": "a calculated one from the Alexandria database"}, "values": {"largest_r_pm_per_V": 10.7, "largest_n3r_pm_per_V": 327, "largest_n3r_over_the_permittivity_along_the_field_pm_per_V": 29.8, "of_the_largest_r": {"light_polarised": "at θ = 82° from z and φ = 79° from x", "field": "at θ = 83° from z and φ = 92° from x", "electrons_part_pm_per_V": 3.0, "ions_part_pm_per_V": 7.66, "clamped_permittivity_along_the_field": 11.3, "vibrations_that_give_most": [{"frequency_cm-1": 65, "part_pm_per_V": 4.78, "kinetic_energy": "51% on Te, 26% on As and 23% on S"}, {"frequency_cm-1": 51, "part_pm_per_V": 2.07, "kinetic_energy": "51% on Te, 28% on As and 21% on S"}, {"frequency_cm-1": 43, "part_pm_per_V": 1.38, "kinetic_energy": "58% on Te, 24% on As and 18% on S"}]}, "of_the_largest_n3r_over_the_permittivity": {"light_polarised": "at θ = 86° from z and φ = 80° from x", "field": "at θ = 80° from z and φ = 111° from x", "refractive_index": 3.133, "r_pm_per_V": 10.0, "electrons_part_pm_per_V": 2.58, "ions_part_pm_per_V": 7.45, "clamped_permittivity_along_the_field": 10.4, "vibrations_that_give_most": [{"frequency_cm-1": 65, "part_pm_per_V": 4.46, "kinetic_energy": "51% on Te, 26% on As and 23% on S"}, {"frequency_cm-1": 51, "part_pm_per_V": 2.65, "kinetic_energy": "51% on Te, 28% on As and 21% on S"}]}, "r_pm_per_V": {"r22": 10.0, "r33": 3.12, "r62": 1.75, "r42": 1.44, "r23": 1.44, "r12": 0.74, "r43": -0.69, "r11": 0.54, "r53": -0.51, "r32": 0.49, "r63": 0.45, "r41": 0.37, "r52": 0.35, "r21": -0.34, "r61": -0.27, "r31": 0.26, "r51": -0.09, "r13": 0.05}, "electrons_parts_pm_per_V": {"r22": 2.59, "r33": 1.7, "r62": 0.13, "r42": 1.4, "r23": 1.06, "r12": 0.26}, "ions_parts_pm_per_V": {"r22": 7.44, "r33": 1.42, "r62": 1.62, "r42": 0.04, "r23": 0.37, "r12": 0.49}, "refractive_indices_for_light_polarised": {"at θ = 87° from z and φ = 170° from x": 2.372, "at θ = 4° from z and φ = 39° from x": 2.823, "at θ = 87° from z and φ = −100° from x": 3.14}}, "ground_state": {"method": "r²SCAN+rVV10", "program": "dft", "energy_above_hull_meV_per_atom": 63, "magnetic_order": "none"}, "notes_on_the_results": {"notes": ["The electrons' response keeps r²SCAN's own gap, which is about 1.1 eV on its k-mesh, though a mesh can miss the band edges. The cell is clamped, as above its acoustic resonances, so the part that a piezoelectric strain adds is left out.", "The product n³r is largest for about the same light and field as r.", "The remaining notes are on the crystal's structure and ground state.", "The crystal's relaxation moved far from the starting structure.", "Started from a learned potential's guess instead, DFT relaxes the crystal into another form, with space group P1 and 29.14 Å³ per atom, which is 13 meV per atom lower, and which the energy above the hull doesn't count."]}, "run_times": {"this_property": ["r²SCAN DFPT Raman tensors and χ⁽²⁾ with their ground state (8 atoms, 60 k-points, 648-point k-mesh for the density and further k-points of its own for the field's response): 26 min on 16 vCPUs (AMD EPYC).", "r²SCAN+rVV10 finite-difference Γ-point phonons with their ground state (8 atoms, 108 k-points): 3.4 min on 16 vCPUs (AMD EPYC).", "r²SCAN DFPT permittivity and Born charges with their ground state (8 atoms, 108 k-points, 208-point k-mesh for the density and further k-points of its own for the field's response): 6.5 min on 4 vCPUs (Intel Xeon 6975P-C).", "Together these used 8.2 vCPU-hours."]}}